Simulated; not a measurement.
{"formula": "MnP2O7", "space_group": "P2_1/c", "property": "surface energy and band edges", "of": {"face": "(0 1 0)", "termination": "O, with O at 0.37 Å beneath it as cut"}, "method": {"name": "r²SCAN+U (U = 1.7 eV on Mn) on a slab, with HSE06 for the band edges that are marked so", "program": "dft", "known_error": "Magnets with a gap are untested, and on ten faces of other crystals ionisation energies were on average 0.8 eV too low in r²SCAN and 0.4 eV off in HSE06, and up to 1.7 and 1.1 too low. No slab in those tests had a U."}, "notes": ["The slab was started in the crystal's magnetic order, and no other was tried at the face.", "The band edges are the crystal's own, and leave out the face's states in the gap.", "The moments are sizes, for each element's outermost atoms, however deep those lie. Each is within a sphere whose radius is about 0.4 of its atom's shortest bond, so a change in that bond at the face changes the value by that alone.", "The cut isn't flat, but goes round some atoms.", "The cut breaks 10.8 Mn–O (1.86 to 1.91 Å) bonds per nm², for the two new faces together.", "With a U, the d or f electrons at a face may have several states, and no other was sought.", "The slab is bare and stoichiometric. A learned potential (PET-OMat) chose its cut and starting positions, from which r²SCAN+U relaxed it, with its middle held. A reconstruction may have been missed.", "The remaining notes are on the crystal's structure and ground state.", "In our tests on oxides, the gap in r²SCAN with a U missed measured ones by 0.5 eV on average, and was about as often too wide as too narrow.", "r²SCAN+U can choose the wrong magnetic order, or give one to a crystal that really has none."], "structure": {"cell": {"a": 4.801, "b": 12.35, "c": 9.007, "beta": 120.79}, "sites": [["Mn", "4e", 0.1236, 0.1491, 0.3416], ["P", "4e", 0.2767, 0.6953, 0.5607], ["P", "4e", 0.3883, 0.0186, 0.6967], ["O", "4e", 0.0218, 0.1878, 0.1184], ["O", "4e", 0.1708, 0.533, 0.2554], ["O", "4e", 0.2066, 0.7391, 0.1808], ["O", "4e", 0.2105, 0.1076, 0.5643], ["O", "4e", 0.3326, 0.5737, 0.6325], ["O", "4e", 0.4153, 0.2307, 0.9336], ["O", "4e", 0.4631, 0.0629, 0.3666]], "relaxed_in": "r²SCAN+U (U = 1.7 eV on Mn)", "starting_structure": "a calculated one from the Materials Project", "slab": {"atoms": 160, "thickness_A": 24.7, "surface_cell": {"a": 9.01, "b": 9.21, "gamma": 116.4}}}, "values": {"surface_energy_J_per_m2": 1.24, "ionisation_energy_eV": 8.94, "electron_affinity_eV": 6.5, "ionisation_energy_hse06_eV": 9.83, "electron_affinity_hse06_eV": 6.14, "gap_at_face_eV": 1.51, "filled_surface_states_above_valence_top_eV": 0.38, "empty_surface_states_below_conduction_bottom_eV": 0.54, "tensile_surface_stress_averaged_over_directions_N_per_m": -0.6, "outer_atoms_move_out_from_slab_middle_A": {"O": 0.34}, "moment_within_spheres_of_topmost_atoms_μB": {"Mn": 3.26}, "their_moment_within_spheres_in_the_crystal_μB": {"Mn": 2.55}}, "ground_state": {"method": "r²SCAN+U", "program": "dft", "energy_above_hull_meV_per_atom": 0, "magnetic_order": "antiferromagnetic"}, "run_times": {"this_property": ["The learned potential PET-OMat, first guess at the structure, which DFT may not use (80 atoms): 20 s on 4 vCPUs (AMD EPYC).", "The learned potential PET-OMat, screening and relaxations of candidate slabs, 5 runs: from 15 s (at most 96 atoms) to 9.8 min (at most 200 atoms, 4 faces) on 16 vCPUs, summing to 26 min.", "r²SCAN+U relaxation in a fixed cell, 6 runs (spin-polarised, cell with vacuum): from 1.9 min (160 atoms, 4 k-points, 8 steps) to 22 min (160 atoms, 12 k-points, 8 steps) on 16 vCPUs, summing to 50 min.", "r²SCAN+U relaxation in a fixed cell, 2 runs (240 atoms, 12 k-points, spin-polarised, cell with vacuum): 14 min (7 steps) and 19 min (6 steps) on 32 vCPUs (Intel Xeon).", "r²SCAN+U single point, 11 runs (spin-polarised): from 52 s (80 atoms, 18 k-points) to 39 min (240 atoms, 24 k-points, cell with vacuum) on 16 vCPUs, summing to 1.7 h.", "r²SCAN+U single point (240 atoms, 30 k-points, spin-polarised, cell with vacuum): 21 min on 32 vCPUs (Intel Xeon).", "r²SCAN+U single point with band energies (240 atoms, 30 k-points, bands at 14 k-points, spin-polarised, cell with vacuum): 39 min on 32 vCPUs (Intel Xeon).", "r²SCAN+U single point with band energies, 3 runs (spin-polarised): from 16 s (80 atoms, 12 k-points, bands at 1 k-point) to 20 min (240 atoms, 24 k-points, bands at 14 k-points, cell with vacuum) on 16 vCPUs, summing to 33 min.", "HSE06 single point with band energies (80 atoms, 6 k-points, bands at 5 k-points, spin-polarised): 2.5 min on 32 vCPUs (Intel Xeon).", "HSE06 single point, 2 runs (160 atoms, 6 k-points, spin-polarised, cell with vacuum): 33 to 48 min each on 32 vCPUs (Intel Xeon).", "HSE06 single point (80 atoms, 4 k-points, spin-polarised, cell with vacuum): 9.8 min on 16 vCPUs (Intel Xeon).", "Together these used 153 vCPU-hours.", "These runs were for 3 cuts of its faces together."]}}